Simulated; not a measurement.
{"step": "Ge–H + HF → Ge–F + H₂", "site": "a dangling bond on Ge, backed by three Ge", "place": "0.7 Å into the Ge from interface 2, the lower (001) face of Ge under HfO₂", "stack": "HfO₂ on Ge(001)", "series": ["a molecule that takes the H off one passivated site (at H107, a dangling bond on Ge, backed by three Ge) in a stack of HfO₂ on Ge(001), by the molecule", "the step X–H + HF → X–F + H₂ (X is the site's own atom), at the dangling bonds in a stack of HfO₂ on Ge(001)"], "model": "The clean cell has 215 atoms and is 11.4 × 11.4 Å in the plane. It repeats 15 Å of Ge and 13 Å of amorphous HfO₂, with no vacuum. The cell is a periodic stack of 15 Å of Ge(001), at its own r²SCAN lattice in the plane, and 13 Å of amorphous HfO₂, of about 10.0 g/cm³. The channel's two faces have 24 Ge–O and 4 Ge–H bonds, and 2 Ge–Ge between their own atoms. The film has just enough oxygen to close every shell. The learned potentials NEP89 and PET-MAD melted the film and cooled it over about 160 ps, with restraints that kept the faces' chosen bonds, the layers and a small dipole, and kept it from crystallising. It was chosen from several such quenches for a clean gap and a weak field in the channel, in r²SCAN. r²SCAN made and undid 12 defects in it, to let it settle, and relaxed its atoms and its period. A real interface has many local structures, and this is only one model.", "method": "Plane-wave PAW DFT in our DFT code, with waves that fade out about a cutoff of 510 eV and end at 561, the one k-point (¼, ¼, ¼) and 0.01 eV of Gaussian smearing. A model of springs sketched routes for this step, with its possible partners and the sides from which they meet. PET-MAD and another learned potential followed those, and proposed 7 routes. The meta-GGA r²SCAN took a single point at each one's top, and relaxed the ends of the lowest 4, with all atoms free in a fixed lattice. It ran a climbing-image nudged elastic band of five inner images on 2 of them, and the one with about the lowest top is given, with a preference for the named bonds and for low ends. The screened hybrid HSE06 then relaxed that route's ends and band again. The values in the double range-separated hybrid HISS are single points on HSE06's structures. The values in r²SCAN+rVV10 and the GGA RPBE are single points on r²SCAN's structures. The periodic images of each stage's fitted dipole are removed by this study's own model of layered dielectrics. Every functional's start, top and end were solved with a search for lower electronic states. This is one step at one site of one model, and another mechanism can be lower. The energies have no vibrations, tunnelling or temperature.", "known_errors": "Against 10 measured activation energies of H₂'s reaction with dangling bonds and of the H's loss, with zero-point terms, HSE06 was 0.35 eV off on average (16% of their size). That missed our marks, but beat predicting no change between like cases. The others' mean misses were: HISS 0.36 eV (17%), r²SCAN 0.39 eV (18%). At the Si and Ge of a channel, its barriers counted from H₂ in the gas were on average 0.33 eV too low (21%), and its energies to free an H atom 0.48 eV too high (18%). Some of the measured barriers count from H₂ dissolved in the oxide, which could move that first error by 0.1 eV (6%) either way. Those are all in Si, SiGe, SiC or SiO₂, and no other material's, passivant's or step's energy was checked. In 162 cases drawn at random, a wider search from another seed found a top over 0.1 eV lower in r²SCAN for 11, by up to 1.05 eV (65% of its barrier). In 124 cases, VASP's r²SCAN barrier on the same structures differed by 0.01 eV on average (0.9%). A site alone was relaxed once from the clean stack's structure, with no search for lower forms. ", "notes": ["In HSE06 and r²SCAN the program warned that an end may lie above its minimum, which would make the barrier from it too low.", "In HSE06 the path passes a well of at least 0.68 eV, so it is more than one step, and only one of its tops was climbed.", "In HSE06 the path dips at least 0.68 eV under its start on that side of the top, so the barrier from that dip is higher.", "In r²SCAN the path passes a well of at least 0.82 eV, so it is more than one step, and only one of its tops was climbed.", "In r²SCAN the path dips at least 0.82 eV under its start on that side of the top, so the barrier from that dip is higher.", "HSE06's band came to another top than r²SCAN's, with an atom over 0.7 Å away. So their barriers differ by the route as well as by the functional, and the top's vibrations aren't those of HSE06's."], "conventions": "The reaction energy is the end's less the start's. Each is this route's own local minimum, with the reactants or the products side by side, and their lowest form can lie well under it. Atoms keep their numbers in the clean stack, but for added ones and the site's own H, which follow those, and z runs across the layers. Each near atom is given in one periodic image, so a bond may cross the cell's edge. An IAO charge is an atom's charge in our DFT code's intrinsic atomic orbitals.", "bonds_in_HSE06": {"broken": ["Ge5–H216", "F217–H218"], "formed": ["Ge5–F217", "Hf199–F217", "H216–H218"]}, "barrier_eV": {"HSE06": 1.0, "HISS": 1.1, "r²SCAN": 1.36, "r²SCAN+rVV10": 1.38, "RPBE": 1.51}, "reverse_barrier_eV": {"HSE06": 0.64, "HISS": 0.73, "r²SCAN": 1.12, "r²SCAN+rVV10": 1.13, "RPBE": 1.26}, "reaction_energy_eV": {"HSE06": 0.36, "HISS": 0.37, "r²SCAN": 0.24, "r²SCAN+rVV10": 0.25, "RPBE": 0.25}, "eV over the neutral passivated site alone and HF in the gas": {"start": {"HSE06": -0.57, "HISS": -0.62, "r²SCAN": -0.77, "r²SCAN+rVV10": -0.96, "RPBE": -0.26}, "top": {"HSE06": 0.43, "HISS": 0.48, "r²SCAN": 0.59, "r²SCAN+rVV10": 0.42, "RPBE": 1.26}, "end": {"HSE06": -0.21, "HISS": -0.26, "r²SCAN": -0.53, "r²SCAN+rVV10": -0.71, "RPBE": -0.01}}, "eV over the neutral passivated site alone and H₂ in the gas": {"start": {"HSE06": -0.25, "HISS": -0.3, "r²SCAN": -0.22, "r²SCAN+rVV10": -0.34, "RPBE": 0.09}, "top": {"HSE06": 0.75, "HISS": 0.8, "r²SCAN": 1.15, "r²SCAN+rVV10": 1.04, "RPBE": 1.6}, "end": {"HSE06": 0.11, "HISS": 0.07, "r²SCAN": 0.03, "r²SCAN+rVV10": -0.09, "RPBE": 0.34}}, "reaction_energy_between_the_separated_parts_eV": {"HSE06": -0.32, "HISS": -0.33, "r²SCAN": -0.56, "r²SCAN+rVV10": -0.62, "RPBE": -0.35}, "agreement_of_the_functionals": {"all_give_the_reaction_energy_one_sign": true}, "paths": {"HSE06": {"distance_along_it_angstrom": [0.0, 3.1, 5.59, 8.37, 11.3, 14.13, 17.02], "uncorrected_energy_eV": [0.0, -0.59, -0.68, 1.0, 0.57, 0.54, 0.36], "lengths_angstrom": {"Ge5–H216": [1.53, 1.54, 1.53, 1.97, 2.7, 3.0, 3.57], "Ge5–F217": [3.44, 2.86, 2.64, 1.99, 1.85, 1.85, 1.83], "Hf199–F217": [3.91, 3.63, 2.0, 2.1, 2.34, 2.35, 2.43], "H216–H218": [3.03, 1.99, 2.04, 0.89, 0.76, 0.74, 0.75], "F217–H218": [0.99, 2.96, 2.49, 2.18, 2.35, 2.25, 2.61]}}, "r²SCAN": {"distance_along_it_angstrom": [0.0, 2.57, 4.98, 7.27, 9.87, 12.98, 15.52], "uncorrected_energy_eV": [0.0, -0.19, -0.82, 1.37, 0.46, 0.37, 0.24], "lengths_angstrom": {"Ge5–H216": [1.54, 1.53, 1.53, 1.8, 2.75, 3.02, 3.57], "Ge5–F217": [3.45, 3.05, 2.76, 2.63, 1.87, 1.86, 1.84], "Hf199–F217": [3.92, 3.5, 2.02, 2.07, 2.29, 2.29, 2.38], "H216–H218": [3.06, 2.24, 2.07, 0.87, 0.75, 0.74, 0.75], "F217–H218": [1.0, 1.87, 2.42, 1.36, 2.17, 2.4, 2.59]}}}, "hydrogen's_vibrations_in_r²SCAN": {"moving_atoms_with_all_others_held": ["H216", "H218"], "harmonic_modes_per_cm": {"start": [537, 561, 985, 1112, 2032, 2322], "top": ["462i", 357, 911, 1002, 1331, 2551], "end": [194, 282, 309, 352, 415, 4348]}, "zero_point_energy_to_add_eV": {"barrier": {"H": -0.087, "D": -0.061}, "reverse_barrier": {"H": 0.016, "D": 0.011}, "reaction_energy": {"H": -0.102, "D": -0.072}}}, "rates": {"about": "Estimates as (kT/h) exp(−barrier/kT), with any zero-point term above, and with no entropy or tunnelling. They are for atoms that already lie as at that end, so the supply of a reactant isn't in them. A barrier under 0.15 eV has none, nor has a path with no top between its ends, or an end that is held or that lies over a dip. The isotope ratio is from the harmonic partition functions of the modes above. An error of 0.1 eV is a factor of 18 at 125 °C, and of 6 at 400 °C.", "reverse at 125 °C": {"log10_per_second": {"HSE06": 4.6, "HISS": 3.5, "r²SCAN": -1.5, "r²SCAN+rVV10": -1.6, "RPBE": -3.2}, "rate_over_that_with_D_for_every_moving_H": 1.8}, "reverse at 400 °C": {"log10_per_second": {"HSE06": 8.2, "HISS": 7.6, "r²SCAN": 4.6, "r²SCAN+rVV10": 4.6, "RPBE": 3.6}, "rate_over_that_with_D_for_every_moving_H": 1.8}}, "electrons_in_HSE06": {"gap of Ge, eV": 0.67, "start": {"iao_charges": {"H216": -0.02, "F217": -0.56, "H218": 0.43, "Ge5": 0.07}}, "top": {"iao_charges": {"H216": -0.14, "F217": -0.5, "H218": 0.19, "Ge5": 0.39}}, "end": {"iao_charges": {"H216": 0.02, "F217": -0.5, "H218": -0.02, "Ge5": 0.48}}}, "ends_in_HSE06": {"start": [{"atom": "H216", "bonds_angstrom": {"Ge5": 1.535}}, {"atom": "F217", "bonds_angstrom": {"H218": 0.991}}, {"atom": "H218", "bonds_angstrom": {"F217": 0.991}}, {"atom": "Ge5", "bonds_angstrom": {"H216": 1.535, "Ge10": 2.43, "Ge13": 2.445, "Ge4": 2.527}, "bond_angles_degrees": [105.0, 105.9, 106.3, 112.0, 112.6, 114.4]}], "end": [{"atom": "H216", "bonds_angstrom": {"H218": 0.746}}, {"atom": "F217", "bonds_angstrom": {"Ge5": 1.826, "Hf199": 2.433}, "bond_angles_degrees": [156.7]}, {"atom": "H218", "bonds_angstrom": {"H216": 0.746}}, {"atom": "Ge5", "bonds_angstrom": {"F217": 1.826, "Ge13": 2.423, "Ge10": 2.455, "Ge4": 2.578}, "bond_angles_degrees": [98.1, 106.5, 109.3, 110.2, 115.1, 117.3]}]}, "near_atoms_in_HSE06_angstrom": {"start": {"H218": [0.19, -2.25, 0.09], "H216": [0.24, 0.64, 1.0], "O121": [1.58, -0.22, -1.28], "F217": [0.5, -2.07, 1.01], "Ge5": [-0.22, 0.98, 2.42], "O206": [-2.14, -0.43, -1.1], "Hf199": [3.11, 0.52, -0.34], "O141": [-0.2, -2.66, -1.3], "O111": [-0.39, 2.9, -1.22], "Hf123": [1.63, -2.0, -2.33], "O176": [2.11, 2.78, -1.34], "O108": [3.37, -1.26, 0.95], "Hf135": [-1.56, -1.95, -2.71], "Ge10": [-1.11, -0.91, 3.67], "O104": [-2.06, -3.32, 1.18], "Ge4": [-2.03, 2.75, 2.46], "O110": [3.35, 2.28, 0.91], "Ge2": [-2.68, -2.24, 2.36], "O154": [2.78, -3.29, -1.17], "Ge13": [1.6, 1.84, 3.8], "Hf182": [-1.65, -4.4, -0.45], "O101": [1.47, 4.24, 1.58], "Ge6": [3.42, -2.3, 2.4], "Ge8": [2.83, 3.25, 2.28], "O109": [-0.05, -5.4, 0.63], "Ge15": [1.74, -3.82, 3.45]}, "top, those over 0.1 Å from the start": {"H218": [0.0, 0.0, 0.0], "H216": [-0.57, 0.23, 0.64], "O121": [0.98, -0.21, -1.08], "F217": [1.52, 0.62, 1.43], "O206": [-2.33, -0.48, -1.16], "Hf199": [2.67, 0.66, -0.33], "O141": [-0.37, -2.79, -1.33], "O111": [-0.37, 2.89, -1.41], "Hf123": [1.43, -2.09, -2.11], "O176": [2.07, 2.56, -1.24], "O108": [3.27, -1.37, 1.01], "Hf135": [-1.74, -1.98, -2.67], "O104": [-1.86, -3.33, 1.3], "Ge4": [-2.01, 2.74, 2.34], "O110": [3.43, 2.36, 0.95], "Ge2": [-2.66, -2.33, 2.45], "O154": [2.59, -3.43, -1.02], "Ge13": [1.61, 1.84, 3.9], "O101": [1.39, 4.17, 1.64]}, "end, those over 0.1 Å from the start": {"H218": [0.85, -1.8, 1.2], "H216": [0.22, -2.19, 1.16], "O121": [1.37, -0.2, -1.43], "F217": [0.84, 0.8, 1.02], "Ge5": [-0.08, 1.07, 2.57], "Hf199": [2.8, 0.65, -0.42], "O141": [-0.27, -2.79, -1.43], "O111": [-0.35, 2.89, -1.35], "Hf123": [1.54, -2.05, -2.33], "O176": [2.1, 2.68, -1.29], "O108": [3.23, -1.27, 0.98], "O104": [-1.86, -3.27, 1.22], "Ge13": [1.74, 1.92, 3.91], "Hf182": [-1.58, -4.32, -0.49]}}, "other_routes_in_r²SCAN": ["Its top lies 0.33 eV under the given one's, and in it O111–H218 also breaks and F217–H218 doesn't change as named.", "Its start relaxed to quite another structure."], "run_times": ["r²SCAN relaxation in our DFT code (215 atoms): 202 s on 16 vCPUs (AMD EPYC).", "r²SCAN single point with a search for lower states in our DFT code, 5 runs (215 to 217 atoms): 225 to 373 s each on 32 vCPUs (AMD EPYC, AMD EPYC 9755).", "sketches of the reaction's routes from a model of springs: 5 s on 2 vCPUs (Intel Xeon).", "searches for saddles and their ends with a learned potential, and not DFT (217 atoms): 57 s on one shared H100.", "r²SCAN single point in our DFT code, 7 runs (217 atoms): 66 to 383 s each on 16 vCPUs (AMD EPYC, AMD EPYC 9755, Intel Xeon).", "r²SCAN relaxation of a reaction's end in our DFT code, 15 runs (215 to 217 atoms): 176 to 807 s each on 16 vCPUs (AMD EPYC, Intel Xeon, Intel Xeon 6975P-C, Intel Xeon Platinum 8259CL).", "search of the reaction's routes with the learned potential PET-MAD (217 atoms): 501 s on 16 vCPUs (AMD EPYC).", "r²SCAN elastic band in our DFT code, 2 runs (217 atoms): 1,945 to 5,701 s each on 32 vCPUs (Intel Xeon).", "HSE06 relaxation in our DFT code (215 atoms): 27 s on one H200.", "HSE06 single point with a search for lower states in our DFT code (215 atoms): 64 s on one H200.", "HSE06 relaxation of a reaction's end in our DFT code (217 atoms): 464 s on 32 vCPUs (AMD EPYC).", "HSE06 relaxation of a reaction's end in our DFT code, 2 runs (215 to 217 atoms): 26 to 29 s each on one H100.", "HSE06 elastic band in our DFT code (217 atoms): 377 s on one H100.", "HSE06 single point with a search for lower states in our DFT code, 4 runs (215 to 217 atoms): 68 to 69 s each on one H100.", "HISS single point with a search for lower states in our DFT code, 4 runs (215 to 217 atoms): 86 to 87 s each on one H100.", "HISS single point with a search for lower states in our DFT code (215 atoms): 97 s on one H200.", "RPBE single point with a search for lower states in our DFT code, 5 runs (215 to 217 atoms): 94 to 282 s each on 32 vCPUs (AMD EPYC, Intel Xeon).", "r²SCAN+rVV10 single point with a search for lower states in our DFT code, 5 runs (215 to 217 atoms): 118 to 372 s each on 32 vCPUs (AMD EPYC, Intel Xeon).", "r²SCAN displacements of hydrogen in our DFT code, 3 runs (217 atoms): 663 to 1,083 s each on 16 vCPUs (AMD EPYC, Intel Xeon)."]}